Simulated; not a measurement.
{"series": "β-hydride elimination, as the crystal changes (reaction: PHC(CH₃)₃* → PH* + H* + CH₂C(CH₃)₂(g); face: (001)-2×1; cover of the other sites: none; site: the two atoms of one dimer; other atom's group: H)", "what_changes": "the crystal", "about": "These values are gathered from the members' own records, and the series may have further members that aren't given here. A pair of members is compared in the methods that have both. The methods disagree on it if two put it in opposite orders, each by more than any stated margin, and it's otherwise too close to tell if one is within that margin. Signs are counted likewise. A percentage is null where the mean size is within the margin. Agreement between methods doesn't show that they're right.", "quantities": [{"quantity": "the barrier from the lowest earlier minimum on the surface to the saddle, in eV", "methods_and_checks": ["Plane-wave PAW DFT on slabs in the DFT code, with no zero-point terms. A learned potential proposed the structures, r²SCAN+rVV10 converged them, and any other method is a single point on those. Too few measurements were found to check this sort of step. Against 2 barriers to ethylene's leaving from ethyl groups on Si(001), with and without Ge, with zero-point terms added and the lowest of our mechanisms for each, r²SCAN+rVV10 was off by 0.06 eV on average (3% of their mean size), and too high in 1. On the same structures the error was 0.17 eV (9%) in HSE06-D3(BJ), 0.16 eV (8%) in rev-vdW-DF2, 0.59 eV (31%) in RPBE. Both references rest on desorption peaks with an assumed prefactor, and are uncertain by about 15%. RPBE has no dispersion term, so can put a state that dispersion binds, as it does a large adsorbed molecule, far too high. The methods' agreement is therefore also counted without it."], "members": [{"member": "Ge, at the two atoms of one dimer (Ge–PHC(CH₃)₃ and Ge–H)", "note": "Its own record lists a doubt.", "r²SCAN+rVV10": 2.63, "HSE06-D3(BJ)": 2.9, "rev-vdW-DF2": 2.5, "RPBE": 2.37}, {"member": "Si, at the two atoms of one dimer (Si–PHC(CH₃)₃ and Si–H)", "note": "Its own record lists a doubt.", "r²SCAN+rVV10": 1.75, "HSE06-D3(BJ)": 1.99, "rev-vdW-DF2": 1.66, "RPBE": 1.44}], "agreement": {"margin": 0.03, "all methods but RPBE": {"on_each_member's_sign": {"agree": 2, "disagree": 0}, "on_each_pair's_order": {"agree": 1, "disagree": 0}}, "all methods": {"on_each_member's_sign": {"agree": 2, "disagree": 0}, "on_each_pair's_order": {"agree": 1, "disagree": 0}}, "HSE06-D3(BJ) against r²SCAN+rVV10": {"on_each_member's_sign": {"agree": 2, "disagree": 0}, "on_each_pair's_order": {"agree": 1, "disagree": 0}, "mean_difference": 0.255, "mean_absolute_difference_as_percent_of_the_mean_size": 11.6, "mean_absolute_difference_in_changes_between_members_as_percent_of_their_mean_size": 3.4}, "rev-vdW-DF2 against r²SCAN+rVV10": {"on_each_member's_sign": {"agree": 2, "disagree": 0}, "on_each_pair's_order": {"agree": 1, "disagree": 0}, "mean_difference": -0.11, "mean_absolute_difference_as_percent_of_the_mean_size": 5.0, "mean_absolute_difference_in_changes_between_members_as_percent_of_their_mean_size": 4.5}, "RPBE against r²SCAN+rVV10": {"on_each_member's_sign": {"agree": 2, "disagree": 0}, "on_each_pair's_order": {"agree": 1, "disagree": 0}, "mean_difference": -0.285, "mean_absolute_difference_as_percent_of_the_mean_size": 13.0, "mean_absolute_difference_in_changes_between_members_as_percent_of_their_mean_size": 5.7}}}, {"quantity": "the largest rise on the whole way from the reactants to the products, any desorption included, in eV", "methods_and_checks": ["Plane-wave PAW DFT on slabs in the DFT code, with no zero-point terms. A learned potential proposed the structures, r²SCAN+rVV10 converged them, and any other method is a single point on those. Too few measurements were found to check this sort of step. Against 2 barriers to ethylene's leaving from ethyl groups on Si(001), with and without Ge, with zero-point terms added and the lowest of our mechanisms for each, r²SCAN+rVV10 was off by 0.06 eV on average (3% of their mean size), and too high in 1. On the same structures the error was 0.17 eV (9%) in HSE06-D3(BJ), 0.16 eV (8%) in rev-vdW-DF2, 0.59 eV (31%) in RPBE. Both references rest on desorption peaks with an assumed prefactor, and are uncertain by about 15%. RPBE has no dispersion term, so can put a state that dispersion binds, as it does a large adsorbed molecule, far too high. The methods' agreement is therefore also counted without it."], "members": [{"member": "Ge, at the two atoms of one dimer (Ge–PHC(CH₃)₃ and Ge–H)", "note": "Its own record lists a doubt.", "r²SCAN+rVV10": 2.63, "HSE06-D3(BJ)": 2.9, "rev-vdW-DF2": 2.5, "RPBE": 2.37}, {"member": "Si, at the two atoms of one dimer (Si–PHC(CH₃)₃ and Si–H)", "note": "Its own record lists a doubt.", "r²SCAN+rVV10": 1.75, "HSE06-D3(BJ)": 1.99, "rev-vdW-DF2": 1.66, "RPBE": 1.44}], "agreement": {"margin": 0.03, "all methods but RPBE": {"on_each_member's_sign": {"agree": 2, "disagree": 0}, "on_each_pair's_order": {"agree": 1, "disagree": 0}}, "all methods": {"on_each_member's_sign": {"agree": 2, "disagree": 0}, "on_each_pair's_order": {"agree": 1, "disagree": 0}}, "HSE06-D3(BJ) against r²SCAN+rVV10": {"on_each_member's_sign": {"agree": 2, "disagree": 0}, "on_each_pair's_order": {"agree": 1, "disagree": 0}, "mean_difference": 0.255, "mean_absolute_difference_as_percent_of_the_mean_size": 11.6, "mean_absolute_difference_in_changes_between_members_as_percent_of_their_mean_size": 3.4}, "rev-vdW-DF2 against r²SCAN+rVV10": {"on_each_member's_sign": {"agree": 2, "disagree": 0}, "on_each_pair's_order": {"agree": 1, "disagree": 0}, "mean_difference": -0.11, "mean_absolute_difference_as_percent_of_the_mean_size": 5.0, "mean_absolute_difference_in_changes_between_members_as_percent_of_their_mean_size": 4.5}, "RPBE against r²SCAN+rVV10": {"on_each_member's_sign": {"agree": 2, "disagree": 0}, "on_each_pair's_order": {"agree": 1, "disagree": 0}, "mean_difference": -0.285, "mean_absolute_difference_as_percent_of_the_mean_size": 13.0, "mean_absolute_difference_in_changes_between_members_as_percent_of_their_mean_size": 5.7}}}, {"quantity": "the reaction energy, in eV", "methods_and_checks": ["Plane-wave PAW DFT on slabs in the DFT code, with no zero-point terms. A learned potential proposed the structures, r²SCAN+rVV10 converged them, and any other method is a single point on those. Too few measurements were found to check this sort of step. Against 2 barriers to ethylene's leaving from ethyl groups on Si(001), with and without Ge, with zero-point terms added and the lowest of our mechanisms for each, r²SCAN+rVV10 was off by 0.06 eV on average (3% of their mean size), and too high in 1. On the same structures the error was 0.17 eV (9%) in HSE06-D3(BJ), 0.16 eV (8%) in rev-vdW-DF2, 0.59 eV (31%) in RPBE. Both references rest on desorption peaks with an assumed prefactor, and are uncertain by about 15%. RPBE has no dispersion term, so can put a state that dispersion binds, as it does a large adsorbed molecule, far too high. The methods' agreement is therefore also counted without it."], "members": [{"member": "Ge, at the two atoms of one dimer (Ge–PHC(CH₃)₃ and Ge–H)", "note": "Its own record lists a doubt.", "r²SCAN+rVV10": 1.35, "HSE06-D3(BJ)": 1.53, "rev-vdW-DF2": 1.33, "RPBE": 0.53}, {"member": "Si, at the two atoms of one dimer (Si–PHC(CH₃)₃ and Si–H)", "note": "Its own record lists a doubt.", "r²SCAN+rVV10": 0.65, "HSE06-D3(BJ)": 0.83, "rev-vdW-DF2": 0.66, "RPBE": -0.15}], "agreement": {"margin": 0.03, "all methods but RPBE": {"on_each_member's_sign": {"agree": 2, "disagree": 0}, "on_each_pair's_order": {"agree": 1, "disagree": 0}}, "all methods": {"on_each_member's_sign": {"agree": 1, "disagree": 1}, "on_each_pair's_order": {"agree": 1, "disagree": 0}}, "HSE06-D3(BJ) against r²SCAN+rVV10": {"on_each_member's_sign": {"agree": 2, "disagree": 0}, "on_each_pair's_order": {"agree": 1, "disagree": 0}, "mean_difference": 0.18, "mean_absolute_difference_as_percent_of_the_mean_size": 18.0, "mean_absolute_difference_in_changes_between_members_as_percent_of_their_mean_size": 0.0}, "rev-vdW-DF2 against r²SCAN+rVV10": {"on_each_member's_sign": {"agree": 2, "disagree": 0}, "on_each_pair's_order": {"agree": 1, "disagree": 0}, "mean_difference": -0.005, "mean_absolute_difference_as_percent_of_the_mean_size": 1.5, "mean_absolute_difference_in_changes_between_members_as_percent_of_their_mean_size": 4.3}, "RPBE against r²SCAN+rVV10": {"on_each_member's_sign": {"agree": 1, "disagree": 1}, "on_each_pair's_order": {"agree": 1, "disagree": 0}, "mean_difference": -0.81, "mean_absolute_difference_as_percent_of_the_mean_size": 81.0, "mean_absolute_difference_in_changes_between_members_as_percent_of_their_mean_size": 2.9}}}]}